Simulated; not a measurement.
{"formula": "La2ScInO6", "space_group": "P2_1/c", "property": "band gap under pressure", "method": {"name": "r²SCAN, from cells of slightly less and more volume with the shape and atoms relaxed, at 0 K", "program": "dft", "known_error": "In our tests of r²SCAN on nine mostly stiff crystals without moments, the gap's dE/d ln V was on average 1.0 eV from the measured one and its dE/dP 7 meV per GPa, though a soft crystal's error per GPa can be many times that."}, "notes": ["The remaining notes are on the crystal's structure and ground state.", "The gap in r²SCAN is typically 20 to 30% too narrow, by our tests."], "caution": "Some of these results are doubtful; see the notes after them.", "structure": {"cell": {"a": 5.706, "b": 5.872, "c": 9.969, "beta": 124.92}, "sites": [["La", "4e", 0.2638, 0.0488, 0.7507], ["Sc", "2a", 0, 0, 0], ["In", "2d", 0.5, 0, 0.5], ["O", "4e", 0.1403, 0.0385, 0.2457], ["O", "4e", 0.2536, 0.7056, 0.0574], ["O", "4e", 0.3504, 0.1971, 0.0545]], "relaxed_in": "r²SCAN", "starting_structure": "a calculated one from the Alexandria database"}, "values": {"gap_slope_with_pressure_meV_per_GPa": null, "gap_slope_with_log_volume_eV": null, "least_direct_gap_slope_with_log_volume_eV": -1.48, "hydrostatic_bulk_modulus_GPa": 163}, "ground_state": {"method": "r²SCAN", "program": "dft", "energy_above_hull_meV_per_atom": 0, "band_gap_eV": 4.81, "magnetic_order": "none"}, "notes_on_the_results": {"notes": ["With 2% less and more volume (steps of 0.02 in ln V), and the shape and atoms relaxed, the pressure changes by +3.41 and −3.12 GPa, which is a bulk modulus of 163 GPa. Each 1% of volume changes a by 0.28%, b by 0.33% and c by 0.35%, and the angles too.", "The r²SCAN gap changes by +28 meV when squeezed and by −41 meV when stretched. Those make no single slope, as the bottom of the conduction bands moves to another k-point when stretched. The squeezed side alone gives a dE/d ln V of −1.42 eV and the stretched side −2.03, and neither counts as a result.", "The least direct gap changes by +28 meV when squeezed and by −31 meV when stretched, so its dE/d ln V is −1.48 eV and its dE/dP is 9.1 meV per GPa."]}, "run_times": {"this_property": ["r²SCAN relaxation in a fixed cell, 7 runs (20 atoms, 150 k-points): from 11 s (1 step) to 35 s (4 steps) on 16 vCPUs (AMD EPYC), summing to 2.8 min.", "r²SCAN single point with band energies, 3 runs (20 atoms, 36 k-points): from 10 s to 12 s (both of those: bands at 60 k-points) on 16 vCPUs (AMD EPYC), summing to 33 s.", "Together these used 53 vCPU-minutes."]}}